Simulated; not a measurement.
{"formula": "PaRu3Ga2", "space_group": "P-3m1", "property": "relaxed structure and formation energy", "method": {"name": "r²SCAN", "program": "dft", "known_error": "On compounds of Pa to Cm in our tests, with or without rVV10, it missed over 50 measured formation enthalpies by 0.07 to 0.08 eV per atom and 147 volumes by 2.2% on average. Its competing phases and elements may have used any of our builds. Put on one zero, their energies agreed within 0.13 meV per atom in nine of ten, but about one magnetic run in fifty ended in another state."}, "notes": ["A learned potential took the relaxation's first steps, and DFT finished it. No distortion of lower symmetry was looked for, except any that an order of spins or orbitals brings, so the crystal may be unstable against one.", "The values with spin–orbit coupling rest on a further run, with no atom moved. All the others leave it out. With Pa to Cm we haven't tested the coupling's effect on the formation energy against measurement, and it can differ much between functionals and between programs.", "The hull is built from a list of measured and predicted phases of these elements, in the same method. Most of those were relaxed by a learned potential and then loosely by DFT, which in a few left the potential's cell as it was.", "In our tests the cohesive energies of 22 transition metals missed by 0.4 eV per atom on average, and a compound carries its elements' errors in proportion.", "In our tests the cohesive energies of Th to Cm missed by up to 1 eV per atom.", "The states at the Fermi level are averaged over about 0.1 eV.", "A label such as Ru1 counts that element's sites, in the structure's order.", "Our list of phases has no other structure of this formula, so none was compared.", "Few compounds of Pa have been made, so a missing competing phase is likelier than usual.", "Protactinium has no stable isotope, so this crystal is radioactive.", "DFT can miss strong correlation in the 5f bands of protactinium, so the real states at the Fermi level may be quite different."], "values": {"formation_energy_eV_per_atom": -0.531, "energy_above_hull_meV_per_atom": 19, "cohesive_energy_eV_per_atom": 5.69, "band_gap_eV": 0.0, "states_at_fermi_level_per_eV_per_atom": 0.36, "unenhanced_sommerfeld_coefficient_mJ_per_K2_per_mol_of_atoms": 0.85, "density_g_per_cm3": 11.85, "volume_Å3_per_atom": 15.73, "magnetic_order": "none", "formation_energy_with_spin_orbit_eV_per_atom": -0.554, "band_gap_with_spin_orbit_eV": 0.0, "states_at_fermi_level_with_spin_orbit_per_eV_per_atom": 0.35, "dimensions_of_bonding": 3, "is_polar": false, "nearest_neighbours_Å": {"Ru–Ga": 2.54, "Pa–Ru": 2.67}, "neighbours": {"Pa": "8 Ru (2 at 2.67 and 6 at 2.81 Å) and 6 Ga at 3.14 Å", "Ru1": "2 Pa at 2.67 Å, 6 Ga at 2.77 Å and 6 Ru at 3.07 Å", "Ru2": "5 Ga (1 at 2.54, 3 at 2.70 and 1 at 2.80 Å), 3 Pa at 2.81 Å and 3 Ru at 3.07 Å", "Ga": "8 Ru at 2.54 to 2.80 Å and 3 Pa at 3.14 Å"}, "shortest_distances_of_other_pairs_Å": {"Ga–Ga": 3.19}, "lowest_mixture_of_other_formulas": [{"formula": "PaRu4Ga3", "space_group": "P4/mmm", "share_of_atoms": 0.667, "formation_energy_eV_per_atom": -0.507, "structure_is_from": "Alexandria"}, {"formula": "PaRu2Ga", "space_group": "P4/mmm", "share_of_atoms": 0.333, "formation_energy_eV_per_atom": -0.638, "structure_is_from": "OQMD"}], "energy_above_that_mixture_meV_per_atom": 19}, "structure": {"cell": {"a": 4.519, "c": 5.338}, "sites": [["Pa", "1a", 0, 0, 0], ["Ru", "1b", 0, 0, 0.5], ["Ru", "2d", "1/3", "2/3", 0.1957], ["Ga", "2d", "1/3", "2/3", 0.6718]], "relaxed_in": "r²SCAN", "before_relaxation": {"source": "a calculated one from the Open Quantum Materials Database", "space_group": "P-3m1", "cell": {"a": 4.55, "c": 5.37}, "sites": [["Pa", "1a", 0, 0, 0], ["Ru", "1b", 0, 0, 0.5], ["Ru", "2d", "1/3", "2/3", 0.1968], ["Ga", "2d", "1/3", "2/3", 0.6746]]}}, "notes_on_the_results": {"notes": ["The formation energy is relative to tetragonal Pa, hcp Ru and α-Ga.", "The relaxed crystal is itself among the listed phases, one from OQMD.", "No lower state came from starting with parallel spins."]}, "run_times": {"relaxation_and_ground_state": ["The learned potential PET-MAD, first guess at the structure, which DFT may not use (6 atoms): 16 s on 4 vCPUs (AMD EPYC).", "r²SCAN single point, 5 runs (6 atoms): from 7 s (448 k-points, light settings) to 14 s (972 k-points) on 4 vCPUs (Intel Xeon), summing to 57 s.", "r²SCAN relaxation (6 atoms, 525 k-points, 7 steps): 22 s on 4 vCPUs (Intel Xeon).", "r²SCAN single point with band energies (6 atoms, 486 k-points, bands at 231 k-points): 23 s on 4 vCPUs (Intel Xeon).", "r²SCAN single point with density of states (6 atoms, 243 k-points, 1,944-point k-mesh for the density of states): 14 s on 4 vCPUs (Intel Xeon).", "r²SCAN+SOC single point with density of states (6 atoms, 243 k-points, 1,944-point k-mesh for the density of states): 17 s on 16 vCPUs (Intel Xeon).", "Together these used 13 vCPU-minutes."]}}